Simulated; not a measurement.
{"formula": "Ca2ZnO3", "space_group": "Cmc2_1", "property": "point defect", "of": {"defect": "Zn vacancy"}, "method": {"name": "r²SCAN supercell at one k-point, searched from several starting structures in PBEsol, corrected for its size, and set against HSE06's band edges", "program": "VASP 6.6.1, with our DFT code for the band edges and the permittivity, and pydefect 0.10.1 for the correction"}, "notes": ["Charges from +2 to −2 were calculated, in a supercell of 72 atoms whose images lie 9.7 Å apart. There, at one mean-value k-point, away from Γ, VASP relaxed 28 defect structures with PBEsol, and then, with r²SCAN, the best at each charge that the defect held. A relaxation stops, often at its first step in the second functional, once it is predicted to gain under 4 meV more in the first or 8 meV in the second, and that gain is counted. One that runs out of steps may have up to 50 meV left. The size correction (after Kumagai and Oba) uses a static permittivity of 7.1 to 13.7 by axis.", "The remaining notes are on the crystal's structure and ground state.", "The gap in r²SCAN is typically 20 to 30% too narrow, by our tests."], "caution": "Some of these results are doubtful; see the notes after them.", "values": {"stable_charges": null, "transition_levels": null, "formation_energy_with_fermi_level_at_valence_band_top_eV": null, "formation_energy_with_fermi_level_in_mid_gap_eV": null}, "structure": {"cell": {"a": 11.246, "b": 6.483, "c": 4.83}, "sites": [["Ca", "8b", 0.1601, 0.1772, 0], ["Zn", "4a", 0, 0.3382, 0.4701], ["O", "4a", 0, 0.3683, 0.051], ["O", "8b", 0.1536, 0.1766, 0.5095]], "relaxed_in": "r²SCAN", "starting_structure": "a calculated one from the Alexandria database"}, "ground_state": {"method": "r²SCAN", "program": "our DFT code", "energy_above_hull_meV_per_atom": 100, "magnetic_order": "none"}, "notes_on_the_results": {"notes": ["The band edges are HSE06's, by our DFT code, 4.1 eV apart. Aligned by the mean electrostatic potential, HSE06's valence-band top lies 0.79 eV below r²SCAN's, and its conduction-band bottom 0.32 eV above r²SCAN's, whose gap is 2.96 eV with the supercell's settings. Unless it is said below, a deep level stays put while those edges move, so its depth changes by that edge's shift.", "The defect's levels aren't settled, since at a charge of +2 the whole cell rearranged. Started from the same rearrangement, the perfect supercell gains nothing that matters in PBEsol, so the rearrangement is the defect's own, and reaches too far for this cell.", "The study goes on without counting those runs of the defect, so none of the numbers below is settled. That leaves no calculated state at a charge of +2, though one there may be stable. It may lie far lower, so any formation energy below may be far too high, and any charge beyond those that were calculated is a guess. As the Fermi level rises through the gap, the defect's charge goes from 0 to −1, then −2. (0/−1) isn't settled: it comes out 1.22 eV above the valence-band top and 2.85 eV below the conduction-band bottom, but would move towards the trapped hole's level by as much as that one is too deep. The crossing (0/−2) doesn't depend on that, and lies 1.60 eV above the valence-band top. (−1/−2) lies 1.98 eV above the valence-band top and 2.09 eV below the conduction-band bottom: its hole traps itself on and around one Zn (one with 5 O neighbours). That comes from the closed shell's own orbital, counted from the band edge, which avoids the self-interaction that spreads such a carrier. This level moves with that edge, so HSE06's shift is no part of its depth. In our tests a carrier that spreads this far over its neighbours came out 0.2 to 0.3 eV too deep in a cell of the usual size.", "At a charge of −2, its 4 nearest O (at first 1.94 to 2.03 Å away) move by 0.1 to 0.5 Å outwards. At a charge of 0, its 4 nearest O (at first 1.94 to 2.03 Å away) move by up to 0.4 Å outwards and 0.4 Å inwards, and two O have formed a bond of 1.52 Å. At a charge of −1 the defect has the trapped hole. 31% of its orbital is on one Zn, with 49% in all on three O nearby. The Zn's 5 bonds to O, of 2.01 to 2.16 Å, shorten by between 0.04 and 0.16 Å.", "Formation energy, not settled: 2.42 eV with the Fermi level in mid-gap (3.29 eV at the valence-band top and −1.65 eV at the conduction-band bottom), under the conditions of growth that favour the defect most, with a chemical potential, counted from the element at 0 K, of −2.17 eV for Zn, in equilibrium with O₂ gas at 1000 K and 1 bar and solid ZnO from the Materials Project. Under the conditions that favour it least, it costs 2.17 eV more. Where the energy is below zero, the defect would form until it had moved the Fermi level. These energies put the crystal 100 meV per atom above its competing phases of other formulas, so it is taken as level with them, which narrows the chemical potentials' range or fixes them.", "At a charge of −1 the defect can capture an electron from the conduction-band bottom, which frees 2.09 eV. Its luminescence isn't settled, since its levels aren't, so these numbers are only for information. The atoms then move, by 1.3 amu^½ Å in mass-weighted distance, and give 0.75 eV to phonons, so the emission peaks at 1.34 eV. Of that relaxation, 0.33 eV is the correction for the cell's size, mostly for the ions' polarisation beyond it. The motion and its forces are only those within the cell. By the forces that set off that motion, the phonons' mean energy is 67 meV, and so the Huang–Rhys factor is 11. That makes the band 0.53 eV wide at half its height in the cold, and 0.57 eV at 300 K. The two states' parabolas cross 0.60 eV up, which is the classical barrier to capture without light. Any error in HSE06's gap passes into these energies.", "At a charge of 0 at least one starting structure didn't settle, or rearranged the whole cell, and is left out. At a charge of 0 or above, the vacancy's holes can bond the anions around it in many ways. So further starting structures brought those anions together, or moved one towards the empty site. The most promising new structures, if any, were also relaxed in r²SCAN, and count where it finds them clearly lower. A still lower one isn't ruled out.", "These further numbers aren't settled. A state at a charge of +2 isn't counted, since the whole cell rearranged. If it is counted, then by r²SCAN's own states, at +2, 0, −1 and −2, without the trapped one, (+2/0) lies 0.65 eV above the valence-band top.", "Another form of this crystal is 2 meV per atom lower, so this one may be unstable to a distortion that this supercell can't hold."], "on_the_method": {"known_error": "This sort of defect wasn't checked systematically, but donors' levels deeper than 0.1 eV were 0.4 eV from measured ones on average, and anion vacancies' 0.6 eV; formation energies were 0.5 eV off for Schottky and Frenkel pairs, nearly all in halides, and a like calculation of neutral oxygen vacancies was 0.8 eV off."}}, "run_times": {"this_property": ["Our DFT code, r²SCAN single point (12 atoms, 48 k-points): 9 s on 4 vCPUs (AMD EPYC).", "Our DFT code, HSE06 single point with band energies (12 atoms, 48 k-points, bands at 1 k-point): 50 s on 16 vCPUs (AMD EPYC).", "Our DFT code, r²SCAN single point with band energies (12 atoms, 150 k-points, bands at 4 k-points): 14 s on 4 vCPUs (AMD EPYC).", "Our DFT code, r²SCAN DFPT Γ-point phonons, permittivity and Born charges with their ground state (12 atoms, 48 k-points, further k-points of its own for the field's response): 32 s on 16 vCPUs (AMD EPYC).", "pydefect, finite-size charge corrections, 30 runs: 2 to 4 s each on 4 vCPUs, summing to 75 s.", "Its runs, timed or not, include those on the perfect crystal, and any on an element, but not those behind its hull of competing phases."]}}